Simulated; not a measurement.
{"series": "The residual resistivity of Mo (bcc) with Ge on sites of Mo", "what_changes": "their number", "about": "These values are gathered from the members' own records, and the series may have further members that aren't given here. A pair of members is compared in the methods that have both. The methods disagree on it if two put it in opposite orders, each by more than any stated margin, and it's otherwise too close to tell if one is within that margin. Signs are counted likewise. A percentage is null where the mean size is within the margin. Agreement between methods doesn't show that they're right.", "quantities": [{"quantity": "the residual resistivity, in µΩ·cm", "methods_and_checks": ["The Kubo–Greenwood formula on plane-wave DFT in VASP, with our own extrapolation from an added scattering rate η to none, in three random supercells of about 200 sites, with their atoms at rest after relaxations by a learned potential and then PBEsol. The cells' scatter leaves a value unsure by several per cent or more, in all the methods alike, so close members' order is unsure. We didn't calculate whether a crystal would hold so much disorder. We compared about 680 of our results with about 3 defects for each 100 sites, in PBEsol, with the dilute limit by another method and program, which they needn't match exactly. In hosts with ample carriers, about 530 defects with no spin gave a median of 0.99 times that limit, with four fifths between 0.78 and 1.22 times, and all between 0.3 and 2.5. Another 70 weak scatterers, whose limit is under 5 µΩ·cm, gave 0.8 to 2.3 times, and 34 that were run with spin 0.2 to 1.9. In semimetals and other hosts with few carriers, 46 gave 0.1 to 3.3 times. That leaves out the cases that we call unresolved and ten whose guests lay in another place, and no larger amount was compared. The functionals share these errors, so their spread is no bound on them. This method narrowly passed its lab check on crystals. r²SCAN (or PBEsol, for three with moments) was off by a factor of 1.32 on average, where our limit for passing is 1.35, against the measured residual resistivities of 21 crystals with 2 to 26% of vacancies or solutes. It gave 0.6 to 1.3 times the measured value, but 3.5 times for one nitride whose perfect crystal is unstable. It put in the right order all ten pairs that differ only in amount, and whose measured values differ by over 20%. None had interstitials or exchanged atoms, and none was of NiAl, TiN, Ru, Mo, Rh or Ir."], "members": [{"member": "3.0 for each 100 of all its sites", "r²SCAN": 21.9, "PBEsol": 21.1, "LDA": 20.8}, {"member": "6.0 for each 100 of all its sites", "r²SCAN": 45.8, "PBEsol": 44.3, "LDA": 43.9}, {"member": "12.0 for each 100 of all its sites", "r²SCAN": 95.2, "PBEsol": 90.2, "LDA": 88.7}], "agreement": {"margin": 2.0, "all methods": {"on_each_member's_sign": {"agree": 3, "disagree": 0}, "on_each_pair's_order": {"agree": 3, "disagree": 0}}, "PBEsol against r²SCAN": {"on_each_member's_sign": {"agree": 3, "disagree": 0}, "on_each_pair's_order": {"agree": 3, "disagree": 0}, "mean_difference": -2.43, "mean_absolute_difference_as_percent_of_the_mean_size": 4.5, "mean_absolute_difference_in_changes_between_members_as_percent_of_their_mean_size": 5.7}, "LDA against r²SCAN": {"on_each_member's_sign": {"agree": 3, "disagree": 0}, "on_each_pair's_order": {"agree": 3, "disagree": 0}, "mean_difference": -3.17, "mean_absolute_difference_as_percent_of_the_mean_size": 5.8, "mean_absolute_difference_in_changes_between_members_as_percent_of_their_mean_size": 7.4}}}]}